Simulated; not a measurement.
{"formula": "Y3Ag3HfSe8", "space_group": "R-3m", "property": "electric field gradients and quadrupole couplings", "method": {"name": "r²SCAN+rVV10", "program": "dft", "known_error": "In our tests on 74 crystals, 83 quadrupole couplings of various elements lay typically 10% from the measured ones, and within 25% four times in five, though small ones can be far off."}, "notes": ["The gradients are for atoms at rest. Vzz is the tensor's principal value of largest size. A coupling is the size of eQVzz/h, for the isotope's tabulated quadrupole moment Q (Stone, IAEA, INDC(NDS)-0833, 2021). A site's number counts its element's sites in the structure's order.", "Spin–orbit coupling is left out, which can move the gradients at and beside Hf. In our tests it moved some heavy elements' by next to nothing, and Bi's in Bi₂Se₃ by over half.", "The remaining notes are on the crystal's structure and ground state.", "r²SCAN+rVV10 puts Cu's and Ag's filled d levels too high, so such a compound's gap is typically 0.6 to 1.1 eV too narrow, and can close.", "With spin–orbit coupling a gap in r²SCAN+rVV10 is usually too narrow, so it needn't be nearer the real one than the gap without."], "structure": {"cell": {"a": 8.133, "c": 19.52}, "sites": [["Ag", "9d", 0.5, 0, 0.5], ["Y", "9e", 0.5, 0, 0], ["Hf", "3a", 0, 0, 0], ["Se", "6c", 0, 0, 0.2508], ["Se", "18h", 0.1583, 0.8417, 0.0787]], "relaxed_in": "r²SCAN+rVV10", "starting_structure": "a calculated one from the Alexandria database"}, "values": {"sites": {"Ag": {"Vzz_1e21_V_per_m2": -0.96, "asymmetry": 0.48}, "Y": {"Vzz_1e21_V_per_m2": 1.79, "asymmetry": 0.23}, "Hf": {"Vzz_1e21_V_per_m2": 0.32, "asymmetry": 0.0, "Vzz_axis": "along c", "isotope": "177Hf", "quadrupole_coupling_size_MHz": 26.4, "highest_NQR_line_MHz": 5.66}, "Se1": {"Vzz_1e21_V_per_m2": 0.44, "asymmetry": 0.0}, "Se2": {"Vzz_1e21_V_per_m2": -1.09, "asymmetry": 0.54}}}, "ground_state": {"method": "r²SCAN+rVV10", "program": "dft", "energy_above_hull_meV_per_atom": 50, "magnetic_order": "none"}, "run_times": {"this_property": ["r²SCAN+rVV10 single point with electric field gradients (15 atoms, 5×5×5 k-mesh): 35 s on 4 vCPUs (Intel Xeon)."]}}